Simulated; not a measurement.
{"formula": "PtO2", "space_group": "P6_3mc", "property": "piezoelectric response", "method": {"name": "r²SCAN+rVV10, from the Berry phases and stresses of strained cells, the Born charges and the vibrations at Γ, at 0 K, with the response to a field in r²SCAN", "program": "dft", "known_error": "In our tests of r²SCAN on three crystals like wurtzite, d₃₃ was 2 to 20% from the measured one, and a soft crystal's coefficients, or those whose electrons' and atoms' parts largely cancel, can be much further off."}, "notes": ["The coefficients are the independent ones of one domain, in Voigt's notation, with x along a and y in the plane of a and b. e is for a held strain, and d for a free crystal. Both change sign in the inverted crystal.", "The values leave out spin–orbit coupling.", "The remaining notes are on the crystal's structure and ground state.", "In our tests on compounds of Rh, Ir, Pd, Pt or Au with oxygen or a halogen, the gap in r²SCAN+rVV10 was typically 30 to 50% narrower than HSE06's, which may itself be too wide."], "structure": {"cell": {"a": 3.118, "c": 8.246}, "sites": [["Pt", "2b", "1/3", "2/3", 0], ["O", "2a", 0, 0, 0.1133], ["O", "2b", "1/3", "2/3", 0.387]], "relaxed_in": "r²SCAN+rVV10", "starting_structure": "a calculated one from the Materials Project"}, "values": {"largest_longitudinal_e_C_per_m2": 0.09, "largest_longitudinal_d_pC_per_N": 1.9, "largest_shear_d_pC_per_N": 5.1, "size_of_hydrostatic_d_pC_per_N": 0.6, "largest_longitudinal_g_mV_m_per_N": 25.7, "largest_thickness_coupling_k2_percent": 0.1, "largest_shear_thickness_coupling_k2_percent": 0.5, "largest_clamped_film_e31f_C_per_m2": 0.13, "largest_harvesting_figure_GPa": 0.24, "e_C_per_m2": {"e15": 0.11, "e31": 0.03, "e33": -0.04}, "d_pC_per_N": {"d15": 5.1, "d31": 0.1, "d33": -0.8}, "elastic_constants_GPa": {"C11": 391, "C12": 117, "C13": 37.1, "C33": 60.1, "C44": 21.4}}, "ground_state": {"method": "r²SCAN+rVV10", "program": "dft", "energy_above_hull_meV_per_atom": 73, "magnetic_order": "none"}, "notes_on_the_results": {"notes": ["The longitudinal e is largest in size along any direction 58° from c, at +0.09 C/m². Of that, +0.02 comes from the electrons with the atoms held, and +0.07 from the atoms' shifts, to which the vibration at 557 cm⁻¹ (93% O, by kinetic energy) gives +0.79.", "A plate's most nearly longitudinal thickness vibration has a coupling k² of up to 0.1%, with the plate's normal along c. Along it, the static permittivity with the cell held is 3.7, and the stiffness against stretching is 60 GPa. A shear thickness vibration's k² is up to 0.5%, with the normal along any direction normal to c. Its motion is along (x, y, z) = (0.00, 0.00, 1.00) if the normal lies along x, with an e of 0.11 C/m² in size and a stiffness at zero field of 21.4 GPa. The static permittivity along that normal is 12.9.", "In a film that its substrate holds in the plane, the transverse coefficient e₃₁,f, which is the charge on its faces for a stretch in the plane, is up to 0.13 C/m² in size, with the film's normal along any direction 49° from c. With that normal, e₃₁,f is −0.13 C/m² for a stretch along (x, y, z) = (−0.66, 0.00, 0.75) if the normal lies between x and z, against −0.02 for one across that. Of the −0.13, −0.04 comes from the electrons with the atoms held, and −0.09 from the atoms' shifts, to which the vibration at 557 cm⁻¹ (93% O, by kinetic energy) gives −1.07. The harvesting figure e₃₁,f²/ε is up to 0.24 GPa, with the normal along any direction 36° from c, where e₃₁,f is 0.12 C/m² in size and the film's relative permittivity is 6.9.", "In size, the largest longitudinal d is 1.9 pC/N, along any direction 58° from c. The largest voltage coefficient g of a plate with electrodes on its faces, which is d over the free crystal's permittivity, both along its normal, is 25.7 mV m/N, along c. The largest shear coefficient of any cut is 5.1 pC/N in size, with the field along any direction normal to c, and the shear in a plane that contains the field. The hydrostatic coefficient, which is the polarisation that an equal pressure on all sides gives, is 0.6 pC/N in size. For a field along the polar axis, in whichever sense gives the larger result, the least of the three principal strain coefficients is −0.1 pC/N. That is no further from zero than its error of 0.8 pC/N, so its sign isn't settled.", "The remaining notes are on the crystal's structure and ground state.", "The crystal lies 73 meV per atom above another structure of this formula, a measured one (COD 1530633) in space group Pnnm."]}, "run_times": {"this_property": ["r²SCAN+rVV10 finite-difference Γ-point phonons with their ground state (6 atoms, 324 k-points): 18 s on 16 vCPUs (Intel Xeon).", "r²SCAN DFPT permittivity and Born charges with their ground state (6 atoms, 324 k-points, further k-points of its own for the field's response): 10 s on 4 vCPUs (AMD EPYC).", "r²SCAN+rVV10 single point with Berry-phase polarisation, 5 runs (6 atoms, 192 k-points): 4 to 15 s each on 4 vCPUs, summing to 39 s.", "Together these used 8.1 vCPU-minutes."]}}